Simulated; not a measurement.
{"formula": "RbTaN2", "space_group": "I-42d", "property": "spin–orbit splittings at the band edges", "method": {"name": "r²SCAN with spin–orbit coupling", "program": "dft", "known_error": "In our tests on 11 semiconductors with no atom heavier than tellurium, r²SCAN's split-off energies were typically 5% under the measured ones (in Carrier and Wei, arXiv:cond-mat/0403409), while its gaps are usually too narrow, and its spin splittings have had only one test against measurement (Sakano et al., arXiv:1205.3005)."}, "notes": ["The bands, and so the gap, were made self-consistent with spin–orbit coupling, with no atom moved.", "Coordinates of k are in the reciprocal axes of the conventional cell.", "The remaining notes are on the crystal's structure and ground state.", "The gap in r²SCAN is typically 20 to 30% too narrow, by our tests."], "structure": {"cell": {"a": 6.011, "c": 8.696}, "sites": [["Rb", "4a", 0, 0, 0], ["Ta", "4b", 0, 0, 0.5], ["N", "8d", 0.4105, 0.25, 0.125]], "relaxed_in": "r²SCAN", "starting_structure": "a calculated one from the Alexandria database"}, "values": {"r²SCAN_gap_without_the_coupling_eV": 2.81, "r²SCAN_gap_with_the_coupling_eV": 2.77, "valence_top_at": "Γ", "conduction_bottom_at": "near k = (0.01, 0.01, 0.33)", "valence_spin_splitting_meV": 0, "valence_spin_splitting_coefficient_α_eV_Å": "under 0.05", "conduction_spin_splitting_meV": 3}, "measured": ["Measured on RbTaN2 (Pbca): band gap 2.5 eV (powder, diffuse reflectance)."], "ground_state": {"method": "r²SCAN", "program": "dft", "energy_above_hull_meV_per_atom": 0, "magnetic_order": "none"}, "notes_on_the_results": {"notes": ["Without the coupling, neither edge is a threefold level that lies clear of the other bands, so no split-off energy is given.", "Spins at the valence edge: the band's two branches lie within 1 meV of each other. Near Γ they have no splitting that is linear in k, or one with a coefficient under 0.05 eV Å. The fit gives about 0.049, which is too small to be resolved here.", "Spins at the conduction edge: the band's two branches lie 2.9 meV apart. The edge is a valley away from the k-points at which time reversal makes them meet, so it has no linear coefficient. Of such points the band comes nearest to the edge at Γ, 71 meV higher, near which its branches part by 2αk, with α of 0.19 eV Å across [0 0 1] and next to nothing along it."]}, "run_times": {"this_property": ["r²SCAN+SOC single point with band energies (8 atoms, 75 k-points, with a search for the band edges over many further k-points): 29 s on 16 vCPUs (Intel Xeon)."]}}